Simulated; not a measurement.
{"formula": "C7H13N3O3", "space_group": "P2_1", "property": "band gap under pressure", "method": {"name": "r²SCAN+rVV10, from cells of slightly less and more volume with the shape and atoms relaxed, at 0 K", "program": "dft", "known_error": "In our tests of r²SCAN on nine mostly stiff crystals without moments, the gap's dE/d ln V was on average 1.0 eV from the measured one and its dE/dP 7 meV per GPa, though a soft crystal's error per GPa can be many times that."}, "notes": ["Its molecules, chains or layers are only weakly bound to one another, so the modulus, and any slope per GPa, is rough.", "The remaining notes are on the crystal's structure and ground state.", "In a crystal of molecules, the gap in r²SCAN+rVV10 was typically 35 to 45% narrower than by G₀W₀ in our tests."], "caution": "Some of these results are doubtful; see the notes after them.", "values": {"gap_slope_with_pressure_meV_per_GPa": -56.5, "gap_slope_with_log_volume_eV": 0.8, "least_direct_gap_slope_with_log_volume_eV": 0.66, "hydrostatic_bulk_modulus_GPa": 14.2}, "structure": {"cell": {"a": 7.976, "b": 6.527, "c": 8.411, "beta": 97.59}, "sites": [["C", "2a", 0.0519, 0, 0.2853], ["C", "2a", 0.0646, 0.5355, 0.4623], ["C", "2a", 0.137, 0.4557, 0.9672], ["C", "2a", 0.1748, 0.9467, 0.0428], ["C", "2a", 0.2548, 0.491, 0.7142], ["C", "2a", 0.2751, 0.4655, 0.88], ["C", "2a", 0.4424, 0.9949, 0.704], ["H", "2a", 0.0623, 0.0927, 0.5742], ["H", "2a", 0.0794, 0.3893, 0.403], ["H", "2a", 0.1323, 0.911, 0.9179], ["H", "2a", 0.1576, 0.643, 0.4278], ["H", "2a", 0.2466, 0.0892, 0.0516], ["H", "2a", 0.2538, 0.8238, 0.0992], ["H", "2a", 0.3187, 0.3633, 0.2463], ["H", "2a", 0.3375, -0.0103, 0.6071], ["H", "2a", 0.3897, 0.3868, 0.4432], ["H", "2a", 0.3991, 0.9516, 0.8167], ["H", "2a", 0.4018, 0.4535, 0.9431], ["H", "2a", 0.5056, 0.6495, 0.2865], ["H", "2a", 0.5296, 0.7015, 0.6632], ["O", "2a", 0.1461, 0.4362, 0.1162], ["O", "2a", 0.1963, 0.0161, 0.3568], ["O", "2a", 0.374, 0.4983, 0.6292], ["N", "2a", 0.0244, 0.9677, 0.1225], ["N", "2a", 0.0892, 0.5117, 0.6362], ["N", "2a", 0.4252, 0.35, 0.3322]], "relaxed_in": "r²SCAN+rVV10", "starting_structure": "a measured one from the Crystallography Open Database"}, "ground_state": {"method": "r²SCAN+rVV10", "program": "dft", "energy_above_hull_meV_per_atom": 120, "band_gap_eV": 4.37, "magnetic_order": "none"}, "notes_on_the_results": {"notes": ["With 2% less and more volume (steps of 0.02 in ln V), and the shape and atoms relaxed, the pressure changes by +0.31 and −0.26 GPa, which is a bulk modulus of 14.2 GPa. Each 1% of volume changes a by 0.37%, b by 0.50% and c by 0.14%, and the angles too.", "The r²SCAN+rVV10 gap changes by −19 meV when squeezed and by +13 meV when stretched, so dE/d ln V is 0.80 eV and dE/dP is −56.5 meV per GPa.", "The least direct gap changes by −14 meV when squeezed and by +13 meV when stretched, so its dE/d ln V is 0.66 eV and its dE/dP is −46.3 meV per GPa.", "A slope of under 1 eV in the volume is within the method's error, so even its sign is unsure.", "The remaining notes are on the crystal's structure and ground state.", "Its volume ends 7% smaller and its cell's b ends 6% shorter than in the measured structure from which it began. The calculation leaves out thermal and zero-point expansion."]}, "run_times": {"this_property": ["r²SCAN+rVV10 relaxation in a fixed cell, 7 runs (52 atoms, 90 k-points): from 25 s (1 step) to 60 s (9 steps) on 16 vCPUs (AMD EPYC), summing to 5.2 min.", "r²SCAN+rVV10 single point with band energies, 3 runs (52 atoms, 24 k-points): from 10 s (bands at 37 k-points) to 15 s (bands at 36 k-points) on 16 vCPUs (AMD EPYC), summing to 38 s.", "Together these used 93 vCPU-minutes."]}}